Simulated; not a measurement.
{"formula": "Mg5VCl12", "space_group": "C2/m", "property": "altermagnetism and spin splitting", "method": {"name": "r²SCAN+U+rVV10 (U = 1 eV on V)", "program": "dft", "known_error": "Its classing of a given order agreed with a second analysis for all 137 antiferromagnets in our tests, so it is as sure as the calculated order and structure."}, "notes": ["These values belong to the calculated collinear order, which may well not be the real one, and another order would have others.", "The remaining notes are on the crystal's structure and ground state.", "In our tests on five chlorides and bromides, the gap in r²SCAN with a U was up to 1.5 eV too narrow.", "r²SCAN+U+rVV10 can choose the wrong magnetic order, or give one to a crystal that really has none."], "values": {"is_altermagnet": false, "largest_spin_moment_within_a_sphere_μB": 2.5}, "structure": {"cell": {"a": 6.27, "b": 10.861, "c": 11.837, "beta": 100.17}, "sites": [["Mg", "2a", 0, 0, 0], ["Mg", "4g", 0, 0.3334, 0], ["Mg", "4h", 0, 0.1667, 0.5], ["V", "2d", 0, 0.5, 0.5], ["Cl", "4i", 0.206, 0, 0.6175], ["Cl", "4i", 0.3725, 0, 0.1175], ["Cl", "8j", 0.2057, 0.3334, 0.6175], ["Cl", "8j", 0.1275, 0.1667, 0.8825]], "relaxed_in": "r²SCAN+U+rVV10 (U = 1 eV on V)", "starting_structure": "a calculated one from the Alexandria database"}, "ground_state": {"method": "r²SCAN+U+rVV10", "program": "dft", "energy_above_hull_meV_per_atom": 0, "magnetic_order": "antiferromagnetic"}, "notes_on_the_results": {"notes": ["In the calculated order, spins are opposed in 2/3 of the V–V pairs at 6.27 Å. The real crystal's pattern can be another.", "It isn't an altermagnet, since a translation takes one spin's atoms to the other's, which makes the two spins' bands the same at every k-point. None of the orders that were searched is one."]}}